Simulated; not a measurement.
{"formula": "CsAuI4", "space_group": "C2/c", "property": "relaxed structure and formation energy", "method": {"name": "r²SCAN+rVV10", "program": "dft"}, "notes": ["A learned potential took the relaxation's first steps, and DFT finished it. No distortion of lower symmetry was looked for, except any that an order of spins or orbitals brings, so the crystal may be unstable against one.", "The values with spin–orbit coupling rest on a further run, with no atom moved. All the others leave it out.", "The hull is built from a list of measured and predicted phases of these elements, in the same method. Most of those were relaxed by a learned potential and then loosely by DFT, which in a few left the potential's cell as it was.", "In our tests the cohesive energies of 22 transition metals missed by 0.4 eV per atom on average, and a compound carries its elements' errors in proportion.", "A label such as I1 counts that element's sites, in the structure's order.", "The formation energy is relative to bcc Cs, fcc Au and solid I₂.", "In our tests on compounds of Rh, Ir, Pd, Pt or Au with oxygen or a halogen, the gap in r²SCAN+rVV10 was typically 30 to 50% narrower than HSE06's, which may itself be too wide.", "With spin–orbit coupling a gap in r²SCAN+rVV10 is usually too narrow, so it needn't be nearer the real one than the gap without."], "structure": {"cell": {"a": 13.878, "b": 6.704, "c": 11.193, "beta": 99.53}, "sites": [["Cs", "4e", 0, 0.2443, 0.25], ["Au", "4c", 0.25, 0.25, 0], ["I", "8f", 0.0596, 0.2526, 0.9241], ["I", "8f", 0.2287, 0.0485, 0.6512]], "relaxed_in": "r²SCAN+rVV10", "before_relaxation": {"source": "a guess, made by putting other elements into another crystal's structure, and relaxing or resizing it with learned potentials", "space_group": "C2/c", "cell": {"a": 14.404, "b": 6.822, "c": 11.245, "beta": 102.8}, "sites": [["Cs", "4e", 0, 0.2348, 0.25], ["Au", "4c", 0.25, 0.25, 0], ["I", "8f", 0.0626, 0.2623, 0.9283], ["I", "8f", 0.2331, 0.0398, 0.6532]]}}, "values": {"formation_energy_eV_per_atom": -0.665, "energy_above_hull_meV_per_atom": 18, "cohesive_energy_eV_per_atom": 2.4, "band_gap_eV": 1.13, "gap_is_direct": false, "least_direct_gap_eV": 1.21, "density_g_per_cm3": 5.42, "volume_Å3_per_atom": 42.79, "magnetic_order": "none", "formation_energy_with_spin_orbit_eV_per_atom": -0.657, "band_gap_with_spin_orbit_eV": 1.02, "least_direct_gap_with_spin_orbit_eV": 1.08, "dimensions_of_bonding": 3, "is_polar": false, "nearest_neighbours_Å": {"Au–I": 2.64, "Cs–I": 3.87}, "neighbours": {"Cs": "10 I at 3.87 to 4.04 Å", "Au": "4 I (2 at 2.64 and 2 at 2.67 Å) [AuI₄ square]", "I1": "1 Au at 2.64 Å and 3 Cs (1 at 3.87, 1 at 3.88 and 1 at 3.91 Å)", "I2": "1 Au at 2.67 Å and 2 Cs at 3.99 and 4.04 Å"}, "lowest_mixture_of_other_formulas": [{"formula": "CsAuI3", "space_group": "I4/mmm", "share_of_atoms": 0.833, "formation_energy_eV_per_atom": -0.82, "structure_is_from": "the Materials Project"}, {"formula": "I2", "share_of_atoms": 0.167}], "energy_above_that_mixture_meV_per_atom": 18}, "notes_on_the_results": {"notes": ["Another structure of this formula, one built by analogy with a form of KAuI₄, in space group P2_1/c, lies 8 meV per atom above the crystal.", "The relaxed crystal is itself among the listed phases, one built by analogy with a form of CsAuCl₄.", "No moments survive from a start with parallel spins.", "The band gap is indirect, from a point near k = (0, 0.3, 0) to the zone-boundary point k = (1, 0, 0). The least direct gap lies at a point near k = (0, 0.59, 0). Here k is in the reciprocal axes of the conventional cell."], "on_the_method": {"known_error": "On compounds with a large volume per atom in our tests, it missed measured formation enthalpies by 0.06 eV per atom and volumes by 1.7% on average. Its competing phases and elements may have used any of our builds. Put on one zero, their energies agreed within 0.13 meV per atom in nine of ten, but about one magnetic run in fifty ended in another state."}}, "run_times": {"relaxation_and_ground_state": ["The learned potential PET-MAD, first guess at the structure, which DFT may not use (12 atoms): 8 s on 4 vCPUs (AMD EPYC).", "r²SCAN+rVV10 single point, 2 runs (12 atoms): 13 s (15 k-points) and 14 s (24 k-points, spin-polarised) on 4 vCPUs.", "r²SCAN+rVV10 relaxation, 2 runs (12 atoms): 15 s (100 k-points, 2 steps) and 19 s (24 k-points, 7 steps) on 16 vCPUs (Intel Xeon).", "r²SCAN+rVV10 single point with band energies, 2 runs (12 atoms, 24 k-points): 12 s (bands at 32 k-points) and 21 s (bands at 57 k-points) on 16 vCPUs (Intel Xeon).", "r²SCAN+rVV10 single point with band energies (12 atoms, 24 k-points, bands at 15 k-points): 11 s on 4 vCPUs (AMD EPYC).", "r²SCAN+rVV10+SOC single point with band energies, 2 runs (12 atoms, 15 k-points): 31 s (bands at 12 k-points) and 36 s (with a search for the band edges over many further k-points) on 16 vCPUs (Intel Xeon).", "Together these used 39 vCPU-minutes."]}}